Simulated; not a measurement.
{"formula": "K2NaCo(CN)6", "space_group": "P2_1/c", "property": "refractive index and optical absorption", "method": {"name": "r²SCAN by independent particles, moved to HSE06's gap, without excitons, local fields, phonons or spin–orbit coupling", "program": "dft"}, "notes": ["The onsets share the error of HSE06's gap. In our tests on eight compounds of Cr, Fe, Co or Ni without moments, HSE06's gap was always wider than the measured one, by 0.5 to 2.3 eV, about as much as it lay above plain r²SCAN's.", "The remaining notes are on the crystal's structure and ground state.", "The gap in r²SCAN is typically 20 to 30% too narrow, by our tests.", "r²SCAN puts the magnetic metals Cr, Fe and Co too low in energy beside many of their compounds, so this crystal's energy above the hull may be too high."], "caution": "Some of these results are doubtful; see the notes after them.", "structure": {"cell": {"a": 6.997, "b": 7.516, "c": 12.257, "beta": 123.5}, "sites": [["K", "4e", 0.2159, 0.0819, 0.7454], ["Na", "2a", 0, 0, 0], ["Co", "2d", 0.5, 0, 0.5], ["C", "4e", 0.2429, 0.1314, 0.4616], ["C", "4e", 0.324, 0.7084, 0.9511], ["C", "4e", 0.4161, 0.0282, 0.3273], ["N", "4e", 0.0803, 0.2115, 0.4351], ["N", "4e", 0.2094, 0.6653, 0.4193], ["N", "4e", 0.3616, 0.0488, 0.2198]], "relaxed_in": "r²SCAN", "starting_structure": "a measured one from the Crystallography Open Database"}, "values": {"refractive_index_at_long_wavelengths": 1.61, "electronic_permittivity": 2.59, "refractive_index_at_589_nm": 1.63, "refractive_index_at_589_nm_by_polarisation": {"along b": 1.62, "at 10° from c": 1.62, "nearly perpendicular to the bc plane": 1.64}, "birefringence_at_long_wavelengths": 0.015, "birefringence_at_589_nm": 0.016, "abbe_number": 51, "onset_of_direct_absorption_at_1_per_μm_eV": 6.94, "onset_above_band_gap_eV": 0.08, "onset_of_direct_absorption_at_10_per_μm_eV": 7.73, "direct_absorption_at_589_nm_per_μm": 0, "efficiency_of_an_ideal_solar_cell_0.5_μm_thick_by_direct_absorption_percent": 0.0}, "ground_state": {"method": "r²SCAN", "program": "dft", "energy_above_hull_meV_per_atom": 61, "magnetic_order": "none"}, "notes_on_the_results": {"notes": ["The shift to HSE06's gap, of 2.02 eV, is probably set by d or f levels. It would then be false for the other transitions, and this spectrum far from the real one.", "Every transition is moved up by 2.02 eV, which makes the least direct gap 6.87 eV, as in HSE06. That is also its band gap.", "The transition across r²SCAN's least direct gap, at Γ, is forbidden or nearly so: its Kane energy 2|p|²/m is under 0.01 eV. The first transition at that point whose mean Kane energy is 1 eV or more lies 0.85 eV higher.", "The polarisations' onsets lie close together: their spread, from where one reaches 1 per μm to where all do, is 0.02 eV.", "Up to 14 eV, the mean ε₂, smoothed, has 6 peaks, of which the lowest in energy and the most prominent are 5.1 at 7.9 eV, 7.2 at 9.2 eV, 4.3 at 10.2 eV and 2.9 at 11.9 eV.", "If this gap lies between the filled and the empty d levels of Co, HSE06 may overstate it, since in pyrite it sets such levels over 1 eV farther apart than GW does (Zhang and Jiang, 2021, Front. Chem. 9, 747972). The onsets would then be too high, and the index too low."], "on_the_method": {"known_error": "In our test on pyrite, in which so large a shift was set by d levels, this method put the edge of absorption over 1 eV too high."}}, "run_times": {"this_property": ["HSE06 single point with band energies (32 atoms, 12 k-points, bands at 6 k-points): 41 s on 16 vCPUs (AMD EPYC).", "r²SCAN single point with independent-particle optics, 2 runs (32 atoms, 36 k-points): 17 s (1 k-point for the optics, 76 empty bands) and 4.2 min (119 empty bands) on 16 vCPUs (AMD EPYC).", "Together these used 83 vCPU-minutes."]}}